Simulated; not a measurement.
{"formula": "LiLa2AsO6", "space_group": "C2/m", "property": "spin–orbit splittings at the band edges", "method": {"name": "r²SCAN with spin–orbit coupling", "program": "dft", "known_error": "In our tests on 11 semiconductors with no atom heavier than tellurium, r²SCAN's split-off energies were typically 5% under the measured ones (in Carrier and Wei, arXiv:cond-mat/0403409), while its gaps are usually too narrow, and its spin splittings have had only one test against measurement (Sakano et al., arXiv:1205.3005)."}, "notes": ["The bands, and so the gap, were made self-consistent with spin–orbit coupling, with no atom moved.", "The crystal has an inversion, which with time reversal keeps every level twofold, so no band's spins are split.", "Coordinates of k are in the reciprocal axes of the conventional cell.", "The remaining notes are on the crystal's structure and ground state.", "The gap in r²SCAN is typically 20 to 30% too narrow, by our tests."], "values": {"r²SCAN_gap_without_the_coupling_eV": 4.38, "r²SCAN_gap_with_the_coupling_eV": 4.38, "valence_top_at": "zone-boundary point k = (0, 0, 0.5)", "conduction_bottom_at": "Γ", "valence_spin_splitting_meV": 0, "valence_spin_splitting_coefficient_α_eV_Å": 0, "conduction_spin_splitting_meV": 0, "conduction_spin_splitting_coefficient_α_eV_Å": 0}, "structure": {"cell": {"a": 9.417, "b": 5.419, "c": 5.487, "beta": 125.41}, "sites": [["Li", "2a", 0, 0, 0], ["La", "4i", 0.2501, 0, 0.7477], ["As", "2d", 0, 0.5, 0.5], ["O", "4i", 0.2648, 0, 0.2065], ["O", "8j", 0.0307, 0.2623, 0.2972]], "relaxed_in": "r²SCAN", "starting_structure": "a calculated one from the Alexandria database"}, "ground_state": {"method": "r²SCAN", "program": "dft", "energy_above_hull_meV_per_atom": 2, "magnetic_order": "none"}, "notes_on_the_results": {"notes": ["Without the coupling, neither edge is a threefold level that lies clear of the other bands, so no split-off energy is given.", "The remaining notes are on the crystal's structure and ground state.", "The crystal's relaxation began in space group P2_1/c with 20 atoms in the primitive cell, and ended within 0.03 Å of the higher symmetry of space group C2/m."]}, "run_times": {"this_property": ["r²SCAN+SOC single point with band energies (10 atoms, 72 k-points, with a search for the band edges over many further k-points): 14 s on 16 vCPUs (Intel Xeon)."]}}